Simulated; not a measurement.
{"formula": "Ca4AgO5", "space_group": "I4/m", "property": "magnetic ground state among collinear orders", "method": {"name": "r²SCAN", "program": "dft", "known_error": "On oxides and halides that come out as metals without a U in our tests, it told rightly whether a magnet has a net moment or is an antiferromagnet in 25 of 44, and gave moments to 32 of 38 that have no magnetic order. Its competing phases and elements may have used one too. Put on one zero, their energies agreed within 0.13 meV per atom in nine of ten, but about one magnetic run in fifty ended in another state."}, "notes": ["The moments are spins alone, and a site's is that within a sphere whose radius is about 0.4 of its atom's shortest bond.", "A label such as O2 counts that element's sites, in the structure's order.", "Without a U, r²SCAN can turn an insulating oxide or halide with moments into a metal.", "r²SCAN can give a metal moments that are too large, or that the real one lacks, and can choose the wrong order."], "caution": "Some of these results are doubtful; see the notes after them.", "values": {"magnetic_order": "ferromagnetic", "kind_of_order_is_decided_in_this_method": false, "net_moment_μB_per_formula_unit": 0.18, "magnetisation_T": 0.015, "site_moments_μB": {"Ag": 0.05, "O2": 0.03}, "spin_polarisation_at_fermi_level_percent": -60, "list_of_orders": [{"order": "parallel spins", "energy_meV_per_magnetic_atom": 0}, {"order": "no moments", "energy_meV_per_magnetic_atom": 15.6}]}, "structure": {"cell": {"a": 7.579, "c": 4.702}, "sites": [["Ag", "2a", 0, 0, 0], ["Ca", "8h", 0.2004, 0.3957, 0], ["O", "2b", 0, 0, 0.5], ["O", "8h", 0.1032, 0.6921, 0]], "relaxed_in": "r²SCAN", "starting_structure": "a calculated one from the Alexandria database"}, "ground_state": {"method": "r²SCAN", "program": "dft", "energy_above_hull_meV_per_atom": 41}, "notes_on_the_results": {"notes": ["By their coarse meshes of k-points, the list's energies can be several meV off.", "The polarisation is averaged over about 0.1 eV, and is negative since it favours the minority spin.", "In a separate calculation of its elastic constants at 0 K, a strain lowered the structure's energy, so it came out mechanically unstable. These values are for it undistorted.", "The magnetic order is undecided, since the lowest states are too close to rank with confidence. The values are for one of them. The pairs that O bridges at over 140° are Ag–O–Ag at 4.70 Å (180°).", "No state is clearly lower than this one, of those found from five collinear starts. The list's distances and energies, per Ag, are from rougher runs with fewer k-points, on the structure relaxed from parallel spins. With the two compared states relaxed and with the full k-points, the best other state lies 2.3 meV per Ag higher. One rougher run, whose opposed spins are slight within the atomic spheres, ended 1.3 meV per Ag above parallel spins, and isn't counted among the other states."]}}